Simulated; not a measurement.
{"formula": "Cd2PbSb2", "space_group": "P-3m1", "property": "a calculation that gave no result", "of": {"calculation": "an absorption spectrum with spin–orbit coupling", "settings": {"gap": "HSE06", "wavelength": 589, "thickness": 500}}, "method": {"name": "an absorption spectrum with spin–orbit coupling, for the crystal as relaxed in r²SCAN+rVV10", "program": "dft"}, "notes": ["The remaining notes are on the crystal's structure and ground state.", "The ground state's two gaps alone don't show whether spin–orbit coupling has inverted the bands.", "Without spin–orbit coupling, the gap in r²SCAN+rVV10 of a compound of Pb, Bi or Po can be far wider than the real one, as it is in PbTe and Bi₂Te₃.", "With spin–orbit coupling a gap in r²SCAN+rVV10 is usually too narrow, unless the bands are inverted, so it needn't be nearer the real one than the gap without."], "structure": {"cell": {"a": 4.699, "c": 7.617}, "sites": [["Cd", "2d", "1/3", "2/3", 0.3729], ["Pb", "1a", 0, 0, 0], ["Sb", "2d", "1/3", "2/3", 0.763]], "relaxed_in": "r²SCAN+rVV10", "starting_structure": "a guess, made by putting other elements into another crystal's structure, and relaxing or resizing it with learned potentials"}, "ground_state": {"method": "r²SCAN+rVV10", "program": "dft", "energy_above_hull_meV_per_atom": 0, "magnetic_order": "none"}, "notes_on_the_results": {"notes": ["With spin–orbit coupling r²SCAN's bands have no gap, against 0.18 eV without it, and a metal's spectrum with the coupling hasn't been set up here."]}, "run_times": {"this_calculation": ["r²SCAN single point, 2 runs (5 atoms): 8 s (75 k-points) and 12 s (320 k-points) on 4 vCPUs (Intel Xeon).", "r²SCAN single point with band energies, 4 runs (5 atoms, 196 k-points): from 11 s (bands at 6 k-points) to 22 s (bands at 118 k-points) on 4 vCPUs (Intel Xeon), summing to 70 s.", "r²SCAN+SOC single point with band energies (5 atoms, 144 k-points, with a search for the band edges over many further k-points): 15 s on 16 vCPUs (Intel Xeon).", "Together these used 10 vCPU-minutes."]}}